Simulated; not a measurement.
{"formula": "Sr2Au3InAl4", "space_group": "P-4m2", "property": "Bader charges", "method": {"name": "r²SCAN, with Bader's analysis of the density", "program": "our DFT code", "known_error": "In our tests on over 100 crystals, our DFT code's and VASP's mean charges of an element differed by 0.01 e in the median, and by about 0.3 e at most, in perchlorates, where our DFT code's match a calculation with all the electrons."}, "notes": ["Sites are numbered by element in the order of the structure's list, and are given only where an element's atoms differ by 0.05 e or more.", "A Bader charge is not an oxidation state: in a salt it's usually smaller, and in an alloy it also counts how the atoms share the space.", "Our own script averages the atoms' charges, and gives any maximum of the density on a bond between two like atoms of a non-metal or metalloid to those atoms.", "Electrons between the atoms, as in an electride, count as an atom's unless the density has a maximum there.", "The values leave out spin–orbit coupling."], "structure": {"cell": {"a": 4.465, "c": 10.965}, "sites": [["Sr", "2g", 0, 0.5, 0.2549], ["Au", "1a", 0, 0, 0], ["Au", "2g", 0, 0.5, 0.6231], ["In", "1b", 0.5, 0.5, 0], ["Al", "1c", 0.5, 0.5, 0.5], ["Al", "1d", 0, 0, 0.5], ["Al", "2g", 0, 0.5, 0.8554]], "relaxed_in": "r²SCAN", "starting_structure": "a calculated one from the Alexandria database"}, "values": {"mean_charges_e": {"Sr": 1.39, "Au": -2.46, "In": -0.63, "Al": 1.31}, "charges_of_unlike_sites_e": {"Au1": -1.72, "Au2": -2.83, "Al1": 1.56, "Al2": 1.55, "Al3": 1.06}, "mean_basin_volumes_Å3": {"Sr": 19.0, "Au": 35.5, "In": 27.0, "Al": 11.8}}, "ground_state": {"method": "r²SCAN", "program": "our DFT code", "energy_above_hull_meV_per_atom": 28, "magnetic_order": "none"}, "run_times": {"this_property": ["Our DFT code, r²SCAN single point with Bader charges (10 atoms, 384 k-points): 37 s on 4 vCPUs (AMD EPYC)."]}}